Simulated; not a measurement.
{"formula": "GaSb", "space_group": "F-43m", "property": "self-trapping of a carrier as a small polaron", "of": {"carrier": "hole"}, "method": {"name": "r²SCAN+rVV10 supercell at one k-point, searched from several distortions in PBEsol, with the carrier's self-interaction avoided by taking its energy from an orbital of the distorted, neutral cell and its forces from a run with a twentieth of it", "program": "VASP 6.6.1, with our DFT code for the permittivities", "known_error": "In 34 cases in oxides and halides, of which only three were free holes, it agreed with measurement on whether a carrier traps itself."}, "notes": ["A starting distortion around a single atom was calculated for Sb and Ga.", "The values leave out spin–orbit coupling.", "The remaining notes are on the crystal's structure and ground state.", "Without spin–orbit coupling, a narrow gap in r²SCAN+rVV10 of a compound of Sb, Te, Hg or Tl can be too wide as well as too narrow.", "With spin–orbit coupling a gap in r²SCAN+rVV10 is usually too narrow, so it needn't be nearer the real one than the gap without."], "values": {"trapping_energy_eV": 0.0}, "structure": {"cell": {"a": 6.104}, "sites": [["Ga", "4a", 0, 0, 0], ["Sb", "4c", 0.25, 0.25, 0.25]], "relaxed_in": "r²SCAN+rVV10", "starting_structure": "a calculated one from the Materials Project"}, "ground_state": {"method": "r²SCAN+rVV10", "program": "our DFT code", "energy_above_hull_meV_per_atom": 0, "magnetic_order": "none"}, "notes_on_the_results": {"notes": ["The supercell has 54 atoms, and its images lie 12.9 Å apart. In that cell, at one mean-value k-point, away from Γ, VASP relaxed two starting distortions with PBEsol, in which none bound the hole, and then the likeliest of them with r²SCAN+rVV10. In r²SCAN+rVV10, at that k-point, the undistorted cell's highest filled orbital is 68% on Sb and 32% on Ga, counting only what lies within spheres about the atoms.", "No self-trapped hole was found. From the likeliest starting structure it spread too far to count as localised in both functionals, even when the forces that it exerts on the atoms were artificially increased. So the trapping energy is given as 0. A large polaron, wider than the cell, isn't ruled out."]}, "run_times": {"this_property": ["Our DFT code, r²SCAN single point, 2 runs (2 atoms): 3 s (6×6×6 k-mesh) and 4 s (9×9×9 k-mesh) on 4 vCPUs (AMD EPYC).", "Our DFT code, r²SCAN single point with band energies, 2 runs (2 atoms, 7×7×7 k-mesh): 3 s (bands at 9 k-points) and 5 s (bands at 83 k-points) on 4 vCPUs (AMD EPYC).", "Our DFT code, r²SCAN DFPT Γ-point phonons, permittivity and Born charges with their ground state (2 atoms, 9×9×9 k-mesh, 9×9×9 k-mesh for the density and further k-points of its own for the field's response): 13 s on 4 vCPUs (AMD EPYC)."]}}